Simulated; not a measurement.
{"formula": "EuAg2Si2", "space_group": "I4/mmm", "property": "magnetic ordering temperature, exchange couplings and magnons", "method": {"name": "r²SCAN+U (U = 5.4 eV on Eu) linear response, with a classical Monte Carlo", "program": "The DFT code and UppASD 6.0.2"}, "notes": ["These values belong to the calculated collinear order, which may well not be the real one, and another order would have others.", "The spins are turned slightly, with all the electrons free to relax, and the energy is mapped on E = −Σ J e·e over pairs of unit vectors, so a positive J favours parallel spins.", "The model leaves out anisotropy, which can hold a collinear order against a small gain.", "The Curie–Weiss temperature is much rougher than an ordering temperature, and can have the wrong sign where couplings compete.", "A coupling's neighbours are the number of such pairs that an atom of its first site has, on average.", "The remaining notes are on the crystal's structure and ground state.", "r²SCAN puts Eu's filled 4f levels too high, which narrows the gap of a compound of divalent Eu or closes it, and its volume can be 5% too small.", "r²SCAN can choose the wrong magnetic order in a metal."], "caution": "Some of these results are doubtful; see the notes after them.", "structure": {"cell": {"a": 4.279, "c": 10.599}, "sites": [["Eu", "2a", 0, 0, 0], ["Ag", "4d", 0, 0.5, 0.25], ["Si", "4e", 0, 0, 0.3913]], "relaxed_in": "r²SCAN", "starting_structure": "a measured one from the Crystallography Open Database"}, "values": {"neel_temperature_K": null, "mean_field_temperature_K": null, "curie_weiss_temperature_K": -47, "model_keeps_the_order": false, "magnon_bandwidth_meV": null, "mean_spins_with_what_they_induce_μB": {"Eu": 7.03}, "chief_couplings": [{"pair": "Eu–Eu", "distance_Å": 4.28, "neighbours": 4, "spins": "half opposed", "J_meV": -0.98}, {"pair": "Eu–Eu", "distance_Å": 6.05, "neighbours": 4, "spins": "opposed", "J_meV": -1.74}, {"pair": "Eu–Eu", "distance_Å": 6.1, "neighbours": 8, "spins": "half opposed", "J_meV": -0.27}, {"pair": "Eu–Eu", "distance_Å": 8.56, "neighbours": 4, "spins": "parallel", "J_meV": 0.05}, {"pair": "Eu–Eu", "distance_Å": 8.59, "neighbours": 16, "spins": "half opposed", "J_meV": 0.03}, {"pair": "Eu–Eu", "distance_Å": 10.51, "neighbours": 8, "spins": "half opposed", "J_meV": 0.05}, {"pair": "Eu–Eu", "distance_Å": 12.1, "neighbours": 4, "spins": "parallel", "J_meV": 0.1}]}, "ground_state": {"method": "r²SCAN", "program": "dft", "energy_above_hull_meV_per_atom": 0, "magnetic_order": "antiferromagnetic"}, "notes_on_the_results": {"notes": ["Europium's couplings are weak, so they can be sensitive to the PAW data, to the U, and to the orbitals on which that acts, which here are orthogonalised pseudo-atomic ones.", "In this calculation it is a metal.", "All of one atom's couplings add up to: Eu +7.79 meV. In such a sum each counts as positive where it favours this order. The model fades them out between 12 and 24 Å, and each sum is of the faded ones, though the chief couplings are given whole. In the model, parallel spins lie 10.0 meV per spin above this order, with the structure held.", "Cooled in UppASD, the model ends in a spiral or canted state, 0.16 meV per spin below this order. That gain is 4.0% of the cooled state's energy. In that state the Eu–Eu pairs at 6.10 Å that are parallel in this order have a mean cosine of 0.00, and the Eu–Eu pairs at 13.62 Å that are opposed in this order have a mean cosine of +0.97.", "In a classical Monte Carlo (UppASD) the cooled state orders at 19 K, against 31 K in mean field. Since that state isn't the collinear order that was calculated, neither of its temperatures is given as a value. Couplings from small turns may not hold so far from the calculated order, so they suggest only that turning some spins would lower it.", "The response is on a k-mesh of 525 points, with a smearing of 0.1 eV.", "A metal's distant couplings converge slowly. In our test on 142 metals of up to 16 atoms, by the force theorem, a k-mesh 1.5 times as fine, with the couplings faded out by 36 Å, changed the mean-field temperature by a median 1%. It changed those stiffnesses and magnon speeds that we would give as values by a median 3%, and one in ten by over 14%, and it reversed the order's stability against small turns in 9 of the metals."]}, "run_times": {"this_property": ["r²SCAN+U single point (10 atoms, 100 k-points, spin-polarised, light settings): 12 s on 4 vCPUs (AMD EPYC).", "r²SCAN+U single point with exchange couplings (10 atoms, 525 k-points, spin-polarised): 7.4 min on 16 vCPUs (Intel Xeon).", "UppASD, classical Heisenberg Monte Carlo temperature scan with the model's ground state (2 spins and 580 couplings per cell, supercells of some thousands of spins): 12 min on 2 vCPUs (AMD EPYC).", "Together these used 2.4 vCPU-hours."]}}